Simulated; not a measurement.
{"series": "dissociative adsorption, as the face changes (reaction: Si₂H₆(g) → SiH₃* + SiH₃*; crystal: Si; cover of the other sites: H)", "what_changes": "the face", "about": "These values are gathered from the members' own records, and the series may have further members that aren't given here. A pair of members is compared in the methods that have both. The methods disagree on it if two put it in opposite orders, each by more than any stated margin, and it's otherwise too close to tell if one is within that margin. Signs are counted likewise. A percentage is null where the mean size is within the margin. Agreement between methods doesn't show that they're right.", "quantities": [{"quantity": "the barrier from the lowest earlier minimum on the surface to the saddle, in eV", "methods_and_checks": [{"for": ["(001)-2×1 with rebonded SB steps, at two neighbouring rebonded atoms at a step's foot (bare Si and bare Si)", "(001)-2×1 with unrebonded SB steps, at two neighbouring atoms of a step's edge (bare Si and bare Si)", "(111), at two neighbouring top atoms (bare Si and bare Si)"], "about": "Plane-wave PAW DFT on slabs in the DFT code, with no zero-point terms. A learned potential proposed the structures, r²SCAN+rVV10 converged them, and any other method is a single point on those. This sort of step missed our check against measurements. Against 3 measured activation energies of hydrides' and HCl's sticking on Si(001) and Ge(001), with zero-point terms added and the lowest of our mechanisms for each, r²SCAN+rVV10 was off by 0.33 eV on average (98% of their mean size), and too low in each. On the same structures the error was 0.26 eV (77%) in HSE06-D3(BJ), 0.21 eV (62%) in rev-vdW-DF2, 0.19 eV (57%) in RPBE. An apparent activation energy of sticking is only a rough measure of the saddle's energy from the gas. RPBE has no dispersion term, so can put a state that dispersion binds, as it does a large adsorbed molecule, far too high. The methods' agreement is therefore also counted without it."}, {"for": ["(001)-2×1, at the two atoms of one dimer (bare Si and bare Si)", "(110), at two bonded surface atoms (bare Si and bare Si)"], "about": "Plane-wave PAW DFT on slabs in the DFT code, with no zero-point terms. A learned potential proposed the structures, r²SCAN+rVV10 converged them, and any other method is a single point on those. This sort of step missed our check against measurements. Against 3 measured activation energies of hydrides' and HCl's sticking on Si(001) and Ge(001), with zero-point terms added and the lowest of our mechanisms for each, r²SCAN+rVV10 was off by 0.33 eV on average (98% of their mean size), and too low in each. On the same structures the error was 0.26 eV (77%) in HSE06-D3(BJ), 0.21 eV (62%) in rev-vdW-DF2, 0.19 eV (57%) in RPBE. An apparent activation energy of sticking is only a rough measure of the saddle's energy from the gas. RPBE has no dispersion term, so can put a state that dispersion binds, as it does a large adsorbed molecule, far too high. The methods' agreement is therefore also counted without it. A value “on a cluster” is a hybrid's on the slab, corrected to the named method on a cluster that is cut from it, and so isn't independent of that hybrid's."}], "members": [{"member": "(001)-2×1 with rebonded SB steps, at two neighbouring rebonded atoms at a step's foot (bare Si and bare Si)", "r²SCAN+rVV10": 0.27, "HSE06-D3(BJ)": 0.24, "rev-vdW-DF2": 0.11, "RPBE": 0.27}, {"member": "(001)-2×1 with unrebonded SB steps, at two neighbouring atoms of a step's edge (bare Si and bare Si)", "note": "Its own record lists a doubt.", "r²SCAN+rVV10": 0.72, "HSE06-D3(BJ)": 0.73, "rev-vdW-DF2": 0.53, "RPBE": 0.8}, {"member": "(001)-2×1, at the two atoms of one dimer (bare Si and bare Si)", "r²SCAN+rVV10": 0.53, "CCSD(T) on a cluster": 0.74, "HSE06-D3(BJ)": 0.59, "rev-vdW-DF2": 0.53, "RPBE": 0.53, "ωB97M-V on a cluster": 0.77}, {"member": "(110), at two bonded surface atoms (bare Si and bare Si)", "r²SCAN+rVV10": 0.36, "CCSD(T) on a cluster": 0.57, "HSE06-D3(BJ)": 0.39, "rev-vdW-DF2": 0.41, "RPBE": 0.45, "ωB97M-V on a cluster": 0.58}, {"member": "(111), at two neighbouring top atoms (bare Si and bare Si)", "r²SCAN+rVV10": 0.55, "HSE06-D3(BJ)": 0.62, "rev-vdW-DF2": 0.55, "RPBE": 0.7}], "agreement": {"margin": 0.03, "all methods but RPBE and CCSD(T) on a cluster and ωB97M-V on a cluster": {"on_each_member's_sign": {"agree": 5, "disagree": 0}, "on_each_pair's_order": {"agree": 7, "disagree": 0, "too_close_to_tell": 3}}, "all methods": {"on_each_member's_sign": {"agree": 5, "disagree": 0}, "on_each_pair's_order": {"agree": 7, "disagree": 0, "too_close_to_tell": 3}}, "HSE06-D3(BJ) against r²SCAN+rVV10": {"on_each_member's_sign": {"agree": 5, "disagree": 0}, "on_each_pair's_order": {"agree": 9, "disagree": 0, "too_close_to_tell": 1}, "mean_difference": 0.028, "mean_absolute_difference_as_percent_of_the_mean_size": 8.2, "mean_absolute_difference_in_changes_between_members_as_percent_of_their_mean_size": 22.9}, "rev-vdW-DF2 against r²SCAN+rVV10": {"on_each_member's_sign": {"agree": 5, "disagree": 0}, "on_each_pair's_order": {"agree": 7, "disagree": 0, "too_close_to_tell": 3}, "mean_difference": -0.06, "mean_absolute_difference_as_percent_of_the_mean_size": 16.5, "mean_absolute_difference_in_changes_between_members_as_percent_of_their_mean_size": 58.7}, "RPBE against r²SCAN+rVV10": {"on_each_member's_sign": {"agree": 5, "disagree": 0}, "on_each_pair's_order": {"agree": 9, "disagree": 0, "too_close_to_tell": 1}, "mean_difference": 0.064, "mean_absolute_difference_as_percent_of_the_mean_size": 13.2, "mean_absolute_difference_in_changes_between_members_as_percent_of_their_mean_size": 35.8}, "CCSD(T) on a cluster against r²SCAN+rVV10": {"on_each_member's_sign": {"agree": 2, "disagree": 0}, "on_each_pair's_order": {"agree": 1, "disagree": 0}, "mean_difference": 0.21, "mean_absolute_difference_as_percent_of_the_mean_size": 47.2, "mean_absolute_difference_in_changes_between_members_as_percent_of_their_mean_size": 0.0}, "ωB97M-V on a cluster against r²SCAN+rVV10": {"on_each_member's_sign": {"agree": 2, "disagree": 0}, "on_each_pair's_order": {"agree": 1, "disagree": 0}, "mean_difference": 0.23, "mean_absolute_difference_as_percent_of_the_mean_size": 51.7, "mean_absolute_difference_in_changes_between_members_as_percent_of_their_mean_size": 11.8}}}, {"quantity": "the largest rise on the whole way from the reactants to the products, any desorption included, in eV", "methods_and_checks": [{"for": ["(001)-2×1 with rebonded SB steps, at two neighbouring rebonded atoms at a step's foot (bare Si and bare Si)", "(001)-2×1 with unrebonded SB steps, at two neighbouring atoms of a step's edge (bare Si and bare Si)", "(111), at two neighbouring top atoms (bare Si and bare Si)"], "about": "Plane-wave PAW DFT on slabs in the DFT code, with no zero-point terms. A learned potential proposed the structures, r²SCAN+rVV10 converged them, and any other method is a single point on those. This sort of step missed our check against measurements. Against 3 measured activation energies of hydrides' and HCl's sticking on Si(001) and Ge(001), with zero-point terms added and the lowest of our mechanisms for each, r²SCAN+rVV10 was off by 0.33 eV on average (98% of their mean size), and too low in each. On the same structures the error was 0.26 eV (77%) in HSE06-D3(BJ), 0.21 eV (62%) in rev-vdW-DF2, 0.19 eV (57%) in RPBE. An apparent activation energy of sticking is only a rough measure of the saddle's energy from the gas. RPBE has no dispersion term, so can put a state that dispersion binds, as it does a large adsorbed molecule, far too high. The methods' agreement is therefore also counted without it."}, {"for": ["(001)-2×1, at the two atoms of one dimer (bare Si and bare Si)", "(110), at two bonded surface atoms (bare Si and bare Si)"], "about": "Plane-wave PAW DFT on slabs in the DFT code, with no zero-point terms. A learned potential proposed the structures, r²SCAN+rVV10 converged them, and any other method is a single point on those. This sort of step missed our check against measurements. Against 3 measured activation energies of hydrides' and HCl's sticking on Si(001) and Ge(001), with zero-point terms added and the lowest of our mechanisms for each, r²SCAN+rVV10 was off by 0.33 eV on average (98% of their mean size), and too low in each. On the same structures the error was 0.26 eV (77%) in HSE06-D3(BJ), 0.21 eV (62%) in rev-vdW-DF2, 0.19 eV (57%) in RPBE. An apparent activation energy of sticking is only a rough measure of the saddle's energy from the gas. RPBE has no dispersion term, so can put a state that dispersion binds, as it does a large adsorbed molecule, far too high. The methods' agreement is therefore also counted without it. A value “on a cluster” is a hybrid's on the slab, corrected to the named method on a cluster that is cut from it, and so isn't independent of that hybrid's."}], "members": [{"member": "(001)-2×1 with rebonded SB steps, at two neighbouring rebonded atoms at a step's foot (bare Si and bare Si)", "r²SCAN+rVV10": 0.27, "HSE06-D3(BJ)": 0.24, "rev-vdW-DF2": 0.11, "RPBE": 0.48}, {"member": "(001)-2×1 with unrebonded SB steps, at two neighbouring atoms of a step's edge (bare Si and bare Si)", "note": "Its own record lists a doubt.", "r²SCAN+rVV10": 0.72, "HSE06-D3(BJ)": 0.73, "rev-vdW-DF2": 0.53, "RPBE": 1.25}, {"member": "(001)-2×1, at the two atoms of one dimer (bare Si and bare Si)", "r²SCAN+rVV10": 0.53, "CCSD(T) on a cluster": 0.74, "HSE06-D3(BJ)": 0.59, "rev-vdW-DF2": 0.53, "RPBE": 0.67, "ωB97M-V on a cluster": 0.77}, {"member": "(110), at two bonded surface atoms (bare Si and bare Si)", "r²SCAN+rVV10": 0.36, "CCSD(T) on a cluster": 0.57, "HSE06-D3(BJ)": 0.39, "rev-vdW-DF2": 0.41, "RPBE": 0.63, "ωB97M-V on a cluster": 0.58}, {"member": "(111), at two neighbouring top atoms (bare Si and bare Si)", "r²SCAN+rVV10": 0.55, "HSE06-D3(BJ)": 0.62, "rev-vdW-DF2": 0.55, "RPBE": 0.97}], "agreement": {"margin": 0.03, "all methods but RPBE and CCSD(T) on a cluster and ωB97M-V on a cluster": {"on_each_member's_sign": {"agree": 5, "disagree": 0}, "on_each_pair's_order": {"agree": 7, "disagree": 0, "too_close_to_tell": 3}}, "all methods": {"on_each_member's_sign": {"agree": 5, "disagree": 0}, "on_each_pair's_order": {"agree": 7, "disagree": 0, "too_close_to_tell": 3}}, "HSE06-D3(BJ) against r²SCAN+rVV10": {"on_each_member's_sign": {"agree": 5, "disagree": 0}, "on_each_pair's_order": {"agree": 9, "disagree": 0, "too_close_to_tell": 1}, "mean_difference": 0.028, "mean_absolute_difference_as_percent_of_the_mean_size": 8.2, "mean_absolute_difference_in_changes_between_members_as_percent_of_their_mean_size": 22.9}, "rev-vdW-DF2 against r²SCAN+rVV10": {"on_each_member's_sign": {"agree": 5, "disagree": 0}, "on_each_pair's_order": {"agree": 7, "disagree": 0, "too_close_to_tell": 3}, "mean_difference": -0.06, "mean_absolute_difference_as_percent_of_the_mean_size": 16.5, "mean_absolute_difference_in_changes_between_members_as_percent_of_their_mean_size": 58.7}, "RPBE against r²SCAN+rVV10": {"on_each_member's_sign": {"agree": 5, "disagree": 0}, "on_each_pair's_order": {"agree": 9, "disagree": 0, "too_close_to_tell": 1}, "mean_difference": 0.314, "mean_absolute_difference_as_percent_of_the_mean_size": 64.6, "mean_absolute_difference_in_changes_between_members_as_percent_of_their_mean_size": 90.8}, "CCSD(T) on a cluster against r²SCAN+rVV10": {"on_each_member's_sign": {"agree": 2, "disagree": 0}, "on_each_pair's_order": {"agree": 1, "disagree": 0}, "mean_difference": 0.21, "mean_absolute_difference_as_percent_of_the_mean_size": 47.2, "mean_absolute_difference_in_changes_between_members_as_percent_of_their_mean_size": 0.0}, "ωB97M-V on a cluster against r²SCAN+rVV10": {"on_each_member's_sign": {"agree": 2, "disagree": 0}, "on_each_pair's_order": {"agree": 1, "disagree": 0}, "mean_difference": 0.23, "mean_absolute_difference_as_percent_of_the_mean_size": 51.7, "mean_absolute_difference_in_changes_between_members_as_percent_of_their_mean_size": 11.8}}}, {"quantity": "the saddle's energy from the gas, in eV", "methods_and_checks": [{"for": ["(001)-2×1 with rebonded SB steps, at two neighbouring rebonded atoms at a step's foot (bare Si and bare Si)", "(001)-2×1 with unrebonded SB steps, at two neighbouring atoms of a step's edge (bare Si and bare Si)", "(111), at two neighbouring top atoms (bare Si and bare Si)"], "about": "Plane-wave PAW DFT on slabs in the DFT code, with no zero-point terms. A learned potential proposed the structures, r²SCAN+rVV10 converged them, and any other method is a single point on those. This sort of step missed our check against measurements. Against 3 measured activation energies of hydrides' and HCl's sticking on Si(001) and Ge(001), with zero-point terms added and the lowest of our mechanisms for each, r²SCAN+rVV10 was off by 0.33 eV on average (98% of their mean size), and too low in each. On the same structures the error was 0.26 eV (77%) in HSE06-D3(BJ), 0.21 eV (62%) in rev-vdW-DF2, 0.19 eV (57%) in RPBE. An apparent activation energy of sticking is only a rough measure of the saddle's energy from the gas. RPBE has no dispersion term, so can put a state that dispersion binds, as it does a large adsorbed molecule, far too high. The methods' agreement is therefore also counted without it."}, {"for": ["(001)-2×1, at the two atoms of one dimer (bare Si and bare Si)", "(110), at two bonded surface atoms (bare Si and bare Si)"], "about": "Plane-wave PAW DFT on slabs in the DFT code, with no zero-point terms. A learned potential proposed the structures, r²SCAN+rVV10 converged them, and any other method is a single point on those. This sort of step missed our check against measurements. Against 3 measured activation energies of hydrides' and HCl's sticking on Si(001) and Ge(001), with zero-point terms added and the lowest of our mechanisms for each, r²SCAN+rVV10 was off by 0.33 eV on average (98% of their mean size), and too low in each. On the same structures the error was 0.26 eV (77%) in HSE06-D3(BJ), 0.21 eV (62%) in rev-vdW-DF2, 0.19 eV (57%) in RPBE. An apparent activation energy of sticking is only a rough measure of the saddle's energy from the gas. RPBE has no dispersion term, so can put a state that dispersion binds, as it does a large adsorbed molecule, far too high. The methods' agreement is therefore also counted without it. A value “on a cluster” is a hybrid's on the slab, corrected to the named method on a cluster that is cut from it, and so isn't independent of that hybrid's."}], "members": [{"member": "(001)-2×1 with rebonded SB steps, at two neighbouring rebonded atoms at a step's foot (bare Si and bare Si)", "r²SCAN+rVV10": -0.12, "HSE06-D3(BJ)": -0.35, "rev-vdW-DF2": -0.33, "RPBE": 0.48}, {"member": "(001)-2×1 with unrebonded SB steps, at two neighbouring atoms of a step's edge (bare Si and bare Si)", "note": "Its own record lists a doubt.", "r²SCAN+rVV10": 0.34, "HSE06-D3(BJ)": 0.11, "rev-vdW-DF2": 0.14, "RPBE": 1.25}, {"member": "(001)-2×1, at the two atoms of one dimer (bare Si and bare Si)", "r²SCAN+rVV10": 0.07, "CCSD(T) on a cluster": 0.29, "HSE06-D3(BJ)": -0.05, "rev-vdW-DF2": 0.1, "RPBE": 0.67, "ωB97M-V on a cluster": 0.21}, {"member": "(110), at two bonded surface atoms (bare Si and bare Si)", "r²SCAN+rVV10": -0.11, "CCSD(T) on a cluster": 0.11, "HSE06-D3(BJ)": -0.24, "rev-vdW-DF2": -0.04, "RPBE": 0.63, "ωB97M-V on a cluster": 0.04}, {"member": "(111), at two neighbouring top atoms (bare Si and bare Si)", "r²SCAN+rVV10": 0.25, "HSE06-D3(BJ)": 0.09, "rev-vdW-DF2": 0.19, "RPBE": 0.97}], "agreement": {"margin": 0.03, "all methods but RPBE and CCSD(T) on a cluster and ωB97M-V on a cluster": {"on_each_member's_sign": {"agree": 4, "disagree": 1}, "on_each_pair's_order": {"agree": 8, "disagree": 1, "too_close_to_tell": 1}}, "all methods": {"on_each_member's_sign": {"agree": 2, "disagree": 3}, "on_each_pair's_order": {"agree": 8, "disagree": 1, "too_close_to_tell": 1}}, "HSE06-D3(BJ) against r²SCAN+rVV10": {"on_each_member's_sign": {"agree": 4, "disagree": 1}, "on_each_pair's_order": {"agree": 8, "disagree": 0, "too_close_to_tell": 2}, "mean_difference": -0.174, "mean_absolute_difference_as_percent_of_the_mean_size": 97.8, "mean_absolute_difference_in_changes_between_members_as_percent_of_their_mean_size": 25.0}, "rev-vdW-DF2 against r²SCAN+rVV10": {"on_each_member's_sign": {"agree": 5, "disagree": 0}, "on_each_pair's_order": {"agree": 8, "disagree": 1, "too_close_to_tell": 1}, "mean_difference": -0.074, "mean_absolute_difference_as_percent_of_the_mean_size": 64.0, "mean_absolute_difference_in_changes_between_members_as_percent_of_their_mean_size": 61.7}, "RPBE against r²SCAN+rVV10": {"on_each_member's_sign": {"agree": 3, "disagree": 2}, "on_each_pair's_order": {"agree": 9, "disagree": 0, "too_close_to_tell": 1}, "mean_difference": 0.714, "mean_absolute_difference_as_percent_of_the_mean_size": 401.1, "mean_absolute_difference_in_changes_between_members_as_percent_of_their_mean_size": 59.4}, "CCSD(T) on a cluster against r²SCAN+rVV10": {"on_each_member's_sign": {"agree": 1, "disagree": 1}, "on_each_pair's_order": {"agree": 1, "disagree": 0}, "mean_difference": 0.22, "mean_absolute_difference_as_percent_of_the_mean_size": 244.4, "mean_absolute_difference_in_changes_between_members_as_percent_of_their_mean_size": 0.0}, "ωB97M-V on a cluster against r²SCAN+rVV10": {"on_each_member's_sign": {"agree": 1, "disagree": 1}, "on_each_pair's_order": {"agree": 1, "disagree": 0}, "mean_difference": 0.145, "mean_absolute_difference_as_percent_of_the_mean_size": 161.1, "mean_absolute_difference_in_changes_between_members_as_percent_of_their_mean_size": 5.6}}}, {"quantity": "the adsorption energy, in eV", "methods_and_checks": [{"for": ["(001)-2×1 with rebonded SB steps, at two neighbouring rebonded atoms at a step's foot (bare Si and bare Si)", "(001)-2×1 with unrebonded SB steps, at two neighbouring atoms of a step's edge (bare Si and bare Si)", "(111), at two neighbouring top atoms (bare Si and bare Si)"], "about": "Plane-wave PAW DFT on slabs in the DFT code, with no zero-point terms. A learned potential proposed the structures, r²SCAN+rVV10 converged them, and any other method is a single point on those. This sort of step missed our check against measurements. Against 3 measured activation energies of hydrides' and HCl's sticking on Si(001) and Ge(001), with zero-point terms added and the lowest of our mechanisms for each, r²SCAN+rVV10 was off by 0.33 eV on average (98% of their mean size), and too low in each. On the same structures the error was 0.26 eV (77%) in HSE06-D3(BJ), 0.21 eV (62%) in rev-vdW-DF2, 0.19 eV (57%) in RPBE. An apparent activation energy of sticking is only a rough measure of the saddle's energy from the gas. RPBE has no dispersion term, so can put a state that dispersion binds, as it does a large adsorbed molecule, far too high. The methods' agreement is therefore also counted without it."}, {"for": ["(001)-2×1, at the two atoms of one dimer (bare Si and bare Si)", "(110), at two bonded surface atoms (bare Si and bare Si)"], "about": "Plane-wave PAW DFT on slabs in the DFT code, with no zero-point terms. A learned potential proposed the structures, r²SCAN+rVV10 converged them, and any other method is a single point on those. This sort of step missed our check against measurements. Against 3 measured activation energies of hydrides' and HCl's sticking on Si(001) and Ge(001), with zero-point terms added and the lowest of our mechanisms for each, r²SCAN+rVV10 was off by 0.33 eV on average (98% of their mean size), and too low in each. On the same structures the error was 0.26 eV (77%) in HSE06-D3(BJ), 0.21 eV (62%) in rev-vdW-DF2, 0.19 eV (57%) in RPBE. An apparent activation energy of sticking is only a rough measure of the saddle's energy from the gas. RPBE has no dispersion term, so can put a state that dispersion binds, as it does a large adsorbed molecule, far too high. The methods' agreement is therefore also counted without it. A value “on a cluster” is a hybrid's on the slab, corrected to the named method on a cluster that is cut from it, and so isn't independent of that hybrid's."}], "members": [{"member": "(001)-2×1 with rebonded SB steps, at two neighbouring rebonded atoms at a step's foot (bare Si and bare Si)", "r²SCAN+rVV10": -0.39, "HSE06-D3(BJ)": -0.59, "rev-vdW-DF2": -0.44, "RPBE": 0.21}, {"member": "(001)-2×1 with unrebonded SB steps, at two neighbouring atoms of a step's edge (bare Si and bare Si)", "note": "Its own record lists a doubt.", "r²SCAN+rVV10": -0.38, "HSE06-D3(BJ)": -0.61, "rev-vdW-DF2": -0.38, "RPBE": 0.44}, {"member": "(001)-2×1, at the two atoms of one dimer (bare Si and bare Si)", "r²SCAN+rVV10": -0.46, "CCSD(T) on a cluster": -0.45, "HSE06-D3(BJ)": -0.64, "rev-vdW-DF2": -0.43, "RPBE": 0.14, "ωB97M-V on a cluster": -0.57}, {"member": "(110), at two bonded surface atoms (bare Si and bare Si)", "r²SCAN+rVV10": -0.47, "CCSD(T) on a cluster": -0.45, "HSE06-D3(BJ)": -0.63, "rev-vdW-DF2": -0.45, "RPBE": 0.19, "ωB97M-V on a cluster": -0.54}, {"member": "(111), at two neighbouring top atoms (bare Si and bare Si)", "r²SCAN+rVV10": -0.31, "HSE06-D3(BJ)": -0.53, "rev-vdW-DF2": -0.36, "RPBE": 0.27}], "agreement": {"margin": 0.03, "all methods but RPBE and CCSD(T) on a cluster and ωB97M-V on a cluster": {"on_each_member's_sign": {"agree": 5, "disagree": 0}, "on_each_pair's_order": {"agree": 3, "disagree": 0, "too_close_to_tell": 7}}, "all methods": {"on_each_member's_sign": {"agree": 0, "disagree": 5}, "on_each_pair's_order": {"agree": 3, "disagree": 1, "too_close_to_tell": 6}}, "HSE06-D3(BJ) against r²SCAN+rVV10": {"on_each_member's_sign": {"agree": 5, "disagree": 0}, "on_each_pair's_order": {"agree": 6, "disagree": 0, "too_close_to_tell": 4}, "mean_difference": -0.198, "mean_absolute_difference_as_percent_of_the_mean_size": 49.3, "mean_absolute_difference_in_changes_between_members_as_percent_of_their_mean_size": 45.0}, "rev-vdW-DF2 against r²SCAN+rVV10": {"on_each_member's_sign": {"agree": 5, "disagree": 0}, "on_each_pair's_order": {"agree": 5, "disagree": 0, "too_close_to_tell": 5}, "mean_difference": -0.01, "mean_absolute_difference_as_percent_of_the_mean_size": 7.5, "mean_absolute_difference_in_changes_between_members_as_percent_of_their_mean_size": 57.5}, "RPBE against r²SCAN+rVV10": {"on_each_member's_sign": {"agree": 0, "disagree": 5}, "on_each_pair's_order": {"agree": 6, "disagree": 1, "too_close_to_tell": 3}, "mean_difference": 0.652, "mean_absolute_difference_as_percent_of_the_mean_size": 162.2, "mean_absolute_difference_in_changes_between_members_as_percent_of_their_mean_size": 135.0}, "CCSD(T) on a cluster against r²SCAN+rVV10": {"on_each_member's_sign": {"agree": 2, "disagree": 0}, "on_each_pair's_order": {"agree": 0, "disagree": 0, "too_close_to_tell": 1}, "mean_difference": 0.015, "mean_absolute_difference_as_percent_of_the_mean_size": 3.2, "mean_absolute_difference_in_changes_between_members_as_percent_of_their_mean_size": null}, "ωB97M-V on a cluster against r²SCAN+rVV10": {"on_each_member's_sign": {"agree": 2, "disagree": 0}, "on_each_pair's_order": {"agree": 0, "disagree": 0, "too_close_to_tell": 1}, "mean_difference": -0.09, "mean_absolute_difference_as_percent_of_the_mean_size": 19.4, "mean_absolute_difference_in_changes_between_members_as_percent_of_their_mean_size": null}}}, {"quantity": "the reaction energy, in eV", "methods_and_checks": [{"for": ["(001)-2×1 with rebonded SB steps, at two neighbouring rebonded atoms at a step's foot (bare Si and bare Si)", "(001)-2×1 with unrebonded SB steps, at two neighbouring atoms of a step's edge (bare Si and bare Si)", "(111), at two neighbouring top atoms (bare Si and bare Si)"], "about": "Plane-wave PAW DFT on slabs in the DFT code, with no zero-point terms. A learned potential proposed the structures, r²SCAN+rVV10 converged them, and any other method is a single point on those. This sort of step missed our check against measurements. Against 3 measured activation energies of hydrides' and HCl's sticking on Si(001) and Ge(001), with zero-point terms added and the lowest of our mechanisms for each, r²SCAN+rVV10 was off by 0.33 eV on average (98% of their mean size), and too low in each. On the same structures the error was 0.26 eV (77%) in HSE06-D3(BJ), 0.21 eV (62%) in rev-vdW-DF2, 0.19 eV (57%) in RPBE. An apparent activation energy of sticking is only a rough measure of the saddle's energy from the gas. RPBE has no dispersion term, so can put a state that dispersion binds, as it does a large adsorbed molecule, far too high. The methods' agreement is therefore also counted without it."}, {"for": ["(001)-2×1, at the two atoms of one dimer (bare Si and bare Si)", "(110), at two bonded surface atoms (bare Si and bare Si)"], "about": "Plane-wave PAW DFT on slabs in the DFT code, with no zero-point terms. A learned potential proposed the structures, r²SCAN+rVV10 converged them, and any other method is a single point on those. This sort of step missed our check against measurements. Against 3 measured activation energies of hydrides' and HCl's sticking on Si(001) and Ge(001), with zero-point terms added and the lowest of our mechanisms for each, r²SCAN+rVV10 was off by 0.33 eV on average (98% of their mean size), and too low in each. On the same structures the error was 0.26 eV (77%) in HSE06-D3(BJ), 0.21 eV (62%) in rev-vdW-DF2, 0.19 eV (57%) in RPBE. An apparent activation energy of sticking is only a rough measure of the saddle's energy from the gas. RPBE has no dispersion term, so can put a state that dispersion binds, as it does a large adsorbed molecule, far too high. The methods' agreement is therefore also counted without it. A value “on a cluster” is a hybrid's on the slab, corrected to the named method on a cluster that is cut from it, and so isn't independent of that hybrid's."}], "members": [{"member": "(001)-2×1 with rebonded SB steps, at two neighbouring rebonded atoms at a step's foot (bare Si and bare Si)", "r²SCAN+rVV10": -2.73, "HSE06-D3(BJ)": -2.96, "rev-vdW-DF2": -2.74, "RPBE": -2.12}, {"member": "(001)-2×1 with unrebonded SB steps, at two neighbouring atoms of a step's edge (bare Si and bare Si)", "note": "Its own record lists a doubt.", "r²SCAN+rVV10": -2.42, "HSE06-D3(BJ)": -2.71, "rev-vdW-DF2": -2.43, "RPBE": -1.45}, {"member": "(001)-2×1, at the two atoms of one dimer (bare Si and bare Si)", "r²SCAN+rVV10": -2.69, "CCSD(T) on a cluster": -2.76, "HSE06-D3(BJ)": -2.89, "rev-vdW-DF2": -2.51, "RPBE": -1.9, "ωB97M-V on a cluster": -2.79}, {"member": "(110), at two bonded surface atoms (bare Si and bare Si)", "r²SCAN+rVV10": -2.56, "CCSD(T) on a cluster": -2.66, "HSE06-D3(BJ)": -2.76, "rev-vdW-DF2": -2.34, "RPBE": -1.51, "ωB97M-V on a cluster": -2.66}, {"member": "(111), at two neighbouring top atoms (bare Si and bare Si)", "r²SCAN+rVV10": -2.79, "HSE06-D3(BJ)": -3.03, "rev-vdW-DF2": -2.82, "RPBE": -2.05}], "agreement": {"margin": 0.03, "all methods but RPBE and CCSD(T) on a cluster and ωB97M-V on a cluster": {"on_each_member's_sign": {"agree": 5, "disagree": 0}, "on_each_pair's_order": {"agree": 9, "disagree": 1}}, "all methods": {"on_each_member's_sign": {"agree": 5, "disagree": 0}, "on_each_pair's_order": {"agree": 8, "disagree": 2}}, "HSE06-D3(BJ) against r²SCAN+rVV10": {"on_each_member's_sign": {"agree": 5, "disagree": 0}, "on_each_pair's_order": {"agree": 10, "disagree": 0}, "mean_difference": -0.232, "mean_absolute_difference_as_percent_of_the_mean_size": 8.8, "mean_absolute_difference_in_changes_between_members_as_percent_of_their_mean_size": 24.2}, "rev-vdW-DF2 against r²SCAN+rVV10": {"on_each_member's_sign": {"agree": 5, "disagree": 0}, "on_each_pair's_order": {"agree": 9, "disagree": 1}, "mean_difference": 0.07, "mean_absolute_difference_as_percent_of_the_mean_size": 3.4, "mean_absolute_difference_in_changes_between_members_as_percent_of_their_mean_size": 75.8}, "RPBE against r²SCAN+rVV10": {"on_each_member's_sign": {"agree": 5, "disagree": 0}, "on_each_pair's_order": {"agree": 9, "disagree": 1}, "mean_difference": 0.832, "mean_absolute_difference_as_percent_of_the_mean_size": 31.5, "mean_absolute_difference_in_changes_between_members_as_percent_of_their_mean_size": 122.0}, "CCSD(T) on a cluster against r²SCAN+rVV10": {"on_each_member's_sign": {"agree": 2, "disagree": 0}, "on_each_pair's_order": {"agree": 1, "disagree": 0}, "mean_difference": -0.085, "mean_absolute_difference_as_percent_of_the_mean_size": 3.2, "mean_absolute_difference_in_changes_between_members_as_percent_of_their_mean_size": 23.1}, "ωB97M-V on a cluster against r²SCAN+rVV10": {"on_each_member's_sign": {"agree": 2, "disagree": 0}, "on_each_pair's_order": {"agree": 1, "disagree": 0}, "mean_difference": -0.1, "mean_absolute_difference_as_percent_of_the_mean_size": 3.8, "mean_absolute_difference_in_changes_between_members_as_percent_of_their_mean_size": 0.0}}}]}